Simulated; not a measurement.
{"formula": "Mn(N2H5)Cl3·2H2O", "space_group": "P2_1/c", "property": "refractive index and optical absorption", "method": {"name": "r²SCAN+U+rVV10 by independent particles, moved to HSE06's gap, without excitons, local fields, phonons or spin–orbit coupling", "program": "dft", "known_error": "We have no test on magnets, and in our tests on 54 other crystals with direct gaps over 1.2 eV, it missed the refractive index measured below the gap by 3% on average."}, "notes": ["In a magnet one shift for all transitions is crude, and those within an ion's own shell, which colour many such crystals, are missing.", "The onsets share the error of HSE06's gap. We have no test on such salts of divalent manganese, and in our tests on ten ionic halides without moments, to which it gave 4 to 6 eV, HSE06 was 1.1 to 2.6 eV narrower than the measured band gap.", "The remaining notes are on the crystal's structure and ground state.", "In our tests on oxides of divalent Mn or Ni, the gap in r²SCAN with a U was mostly too narrow, by up to 1.8 eV.", "r²SCAN+U+rVV10 can choose the wrong magnetic order, or give one to a crystal that really has none."], "caution": "The crystal's structure or ground state is in some doubt; see the notes after the results.", "values": {"refractive_index_at_long_wavelengths": 1.66, "electronic_permittivity": 2.75, "refractive_index_at_589_nm": 1.68, "refractive_index_at_589_nm_by_polarisation": {"at 18° from a": 1.67, "along b": 1.68, "at 44° from c": 1.68}, "birefringence_at_long_wavelengths": 0.015, "birefringence_at_589_nm": 0.016, "abbe_number": 51, "onset_of_direct_absorption_at_1_per_μm_eV": 5.92, "onset_above_band_gap_eV": 0.35, "onset_of_direct_absorption_at_10_per_μm_eV": 7.14, "direct_absorption_at_589_nm_per_μm": 0, "efficiency_of_an_ideal_solar_cell_0.5_μm_thick_by_direct_absorption_percent": 0.0}, "structure": {"cell": {"a": 5.433, "b": 13.735, "c": 11.071, "beta": 116.49}, "sites": [["N", "4e", 0.0193, 0.0157, 0.2853], ["N", "4e", 0.0185, 0.5751, 0.7196], ["H", "4e", 0.0763, 0.0651, 0.8845], ["H", "4e", 0.0898, 0.1279, 0.7572], ["H", "4e", 0.0937, 0.7091, 0.1311], ["H", "4e", 0.1198, 0.0009, 0.3866], ["H", "4e", 0.1825, 0.5284, 0.2369], ["H", "4e", 0.2063, 0.2162, 0.4753], ["H", "4e", 0.2469, 0.7467, 0.459], ["H", "4e", 0.2175, 0.5985, 0.7482], ["H", "4e", 0.3468, 0.6459, 0.4289], ["Mn", "4e", 0.222, 0.1517, 0.2401], ["O", "4e", 0.0879, 0.2275, 0.3791], ["O", "4e", 0.1846, 0.6824, 0.4191], ["Cl", "4e", 0.3392, 0.6127, 0.0555], ["Cl", "4e", 0.3551, 0.0504, 0.0947], ["Cl", "4e", 0.3911, 0.1885, 0.6944]], "relaxed_in": "r²SCAN+U+rVV10 (U = 1.7 eV on Mn)", "starting_structure": "a measured one from the Crystallography Open Database"}, "ground_state": {"method": "r²SCAN+U+rVV10", "program": "dft", "energy_above_hull_meV_per_atom": 83, "magnetic_order": "antiferromagnetic", "kind_of_order_is_decided_in_this_method": false}, "notes_on_the_results": {"notes": ["Every transition is moved up by 0.94 eV, which makes the least direct gap 5.58 eV, as in HSE06. That is also its band gap, to within 0.02 eV.", "The transition across r²SCAN+U+rVV10's least direct gap, at Γ, is weak: its Kane energy 2|p|²/m is 0.24 eV, as a mean over polarisations. That is summed over the 3 transitions within about 0.03 eV of the lowest. The first transition at that point whose mean Kane energy is 1 eV or more lies 1.23 eV higher.", "Direct absorption that is under 1 per μm, but can still matter in a thick piece, begins at the least direct gap of 5.58 eV.", "Some polarisation reaches 1 per μm at 5.80 eV, and at 5.97 eV all of them do, a spread of 0.16 eV. The first polarisation lies along b and the last nearly perpendicular to the bc plane, 90° apart.", "Up to 13 eV, the mean ε₂, smoothed by 0.1 eV, has a peak of 3.6 at 10.6 eV.", "The remaining notes are on the crystal's structure and ground state.", "The magnetic order is undecided, since the lowest states are too close to rank with confidence.", "The gap depends on the order: in r²SCAN+U+rVV10 and on the same k-points, another state, with a net moment of 2.5 μB per formula unit, has a gap that is 0.20 eV narrower."]}, "run_times": {"this_property": ["HSE06 single point with band energies (68 atoms, 8 k-points, bands at 4 k-points, spin-polarised): 2.2 min on 32 vCPUs (Intel Xeon).", "r²SCAN+U+rVV10 single point with independent-particle optics (68 atoms, 60 k-points, 30-point k-mesh for the optics, 327 bands, k·p interpolation between the k-points, spin-polarised): 2.8 min on 16 vCPUs (AMD EPYC).", "r²SCAN+U+rVV10 single point with independent-particle optics (68 atoms, 60 k-points, 1 k-point for the optics, 134 empty bands, spin-polarised): 6.3 min on 16 vCPUs (Intel Xeon).", "Together these used 3.6 vCPU-hours."]}}